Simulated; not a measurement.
{"formula": "Ti4FeZn3", "space_group": "P4/mmm", "property": "magnetic moments under pressure", "method": {"name": "r²SCAN, from cells of slightly less and more volume with the shape and atoms relaxed, at 0 K", "program": "dft", "known_error": "In our tests of r²SCAN on three strongly magnetic metals, the net moment's fall with pressure was within 12% of the measured one in two of them, but three times too small in YFe₂, and in 29 crystals whose d ln m/d ln V was 1 or more, another meta-GGA found no magnetic order in half, and typically differed by a factor of two in the rest."}, "notes": ["The remaining notes are on the crystal's structure and ground state.", "r²SCAN puts the magnetic metals Cr, Fe and Co too low in energy beside many of their compounds, so one that has been made can seem unstable, most of all where that element is among its competing phases.", "r²SCAN can give a metal moments that are too large, or that the real one lacks, and can choose the wrong order."], "values": {"log_moment_slope_with_log_volume": 1.87, "hydrostatic_bulk_modulus_GPa": 121}, "structure": {"cell": {"a": 3.031, "c": 12.989}, "sites": [["Ti", "2g", 0, 0, 0.1099], ["Ti", "2g", 0, 0, 0.3682], ["Fe", "1c", 0.5, 0.5, 0], ["Zn", "1d", 0.5, 0.5, 0.5], ["Zn", "2h", 0.5, 0.5, 0.2383]], "relaxed_in": "r²SCAN", "starting_structure": "a calculated one from the Alexandria database"}, "ground_state": {"method": "r²SCAN", "program": "dft", "energy_above_hull_meV_per_atom": 18, "magnetic_order": "antiferromagnetic"}, "notes_on_the_results": {"notes": ["With 2% less and more volume (steps of 0.02 in ln V), and the shape and atoms relaxed, in the same magnetic order, the pressure changes by +2.54 and −2.31 GPa, which is a bulk modulus of 121 GPa. Each 1% of volume changes a by 0.27% and c by 0.45%.", "The integral of the spin density's size, which is 0.67 μB per atom, changes by −3.74% when squeezed and by +3.76% when stretched, so d ln m/d ln V is 1.87."]}, "run_times": {"this_property": ["r²SCAN relaxation in a fixed cell, 7 runs (16 atoms, 392 k-points, spin-polarised): from 24 s (2 steps) to 38 s (4 steps) on 16 vCPUs (AMD EPYC), summing to 3.3 min."]}}